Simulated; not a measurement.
{"formula": "Ba2LaPaO6", "space_group": "P2_1/c", "property": "Bader charges", "method": {"name": "r²SCAN, with Bader's analysis of the density", "program": "our DFT code", "known_error": "In our tests on over 100 crystals, our DFT code's and VASP's mean charges of an element differed by 0.01 e in the median, and by about 0.3 e at most, in perchlorates, where our DFT code's match a calculation with all the electrons."}, "notes": ["A Bader charge is not an oxidation state: in a salt it's usually smaller, and in an alloy it also counts how the atoms share the space.", "Our own script averages the atoms' charges, and gives any maximum of the density on a bond between two like atoms of a non-metal or metalloid to those atoms.", "The values leave out spin–orbit coupling.", "The remaining notes are on the crystal's structure and ground state.", "Few compounds of Pa have been made, so a missing competing phase is likelier than usual.", "Where empty 5f levels set the gap, that in r²SCAN can be far narrower than a hybrid functional's, and we haven't tested it against measurement.", "With spin–orbit coupling a gap in r²SCAN is usually too narrow, so it needn't be nearer the real one than the gap without."], "values": {"mean_charges_e": {"Ba": 1.57, "La": 2.12, "Pa": 2.89, "O": -1.36}, "mean_basin_volumes_Å3": {"Ba": 24.6, "La": 18.5, "Pa": 15.6, "O": 15.9}}, "structure": {"cell": {"a": 6.307, "b": 6.345, "c": 10.91, "beta": 125.12}, "sites": [["Ba", "4e", 0.2589, 0.031, 0.7498], ["La", "2a", 0, 0, 0], ["Pa", "2d", 0.5, 0, 0.5], ["O", "4e", 0.1737, 0.0279, 0.2636], ["O", "4e", 0.2727, 0.7007, 0.0463], ["O", "4e", 0.3515, 0.225, 0.051]], "relaxed_in": "r²SCAN", "starting_structure": "a calculated one from the Alexandria database"}, "ground_state": {"method": "r²SCAN", "program": "our DFT code", "energy_above_hull_meV_per_atom": 0, "magnetic_order": "none"}, "run_times": {"this_property": ["Our DFT code, r²SCAN single point with Bader charges (20 atoms, 120 k-points): 10 s on 16 vCPUs (AMD EPYC)."]}}